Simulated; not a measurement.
{"formula": "Cs2RbSeF", "space_group": "P4/mmm", "property": "effective masses", "method": {"name": "r²SCAN+rVV10 without spin–orbit coupling or phonons, as the bare bands' conductivity masses, averaged over each edge's carriers at 300 K", "program": "The DFT code and BoltzTraP2 26.3.1", "known_error": "In our tests against HSE06 with spin–orbit coupling, r²SCAN's mean masses were 8% off for the electrons of 12 semiconductors and 13% off for the holes of nine, which were mostly too light."}, "notes": ["A carrier's mass is the harmonic mean over directions.", "The distance to the next band is the least at one k-point, among the states within 0.1 eV of the edge.", "The remaining notes are on the crystal's structure and ground state.", "The gap in r²SCAN+rVV10 is typically 20 to 30% too narrow, by our tests."], "structure": {"cell": {"a": 5.62, "c": 5.409}, "sites": [["Cs", "2e", 0, 0.5, 0.5], ["Rb", "1a", 0, 0, 0], ["Se", "1c", 0.5, 0.5, 0], ["F", "1b", 0, 0, 0.5]], "relaxed_in": "r²SCAN+rVV10", "starting_structure": "a calculated one from the Alexandria database"}, "values": {"electron_mass_mₑ": 0.33, "electron_masses_by_direction_mₑ": {"in the ab plane": 0.3, "along c": 0.43}, "electron_density_of_states_mass_mₑ": 0.33, "effective_density_of_conduction_states_at_300_K_per_cm3": 4.7e+18, "conduction_bottom_at": "Γ", "distance_to_the_next_conduction_band_eV": 0.66, "hole_mass_mₑ": 1.2, "hole_masses_by_direction_mₑ": {"in the ab plane": 2.0, "along c": 0.64}, "hole_density_of_states_mass_mₑ": 1.2, "effective_density_of_valence_states_at_300_K_per_cm3": 3.3e+19, "valence_top_at": "Γ", "distance_to_the_next_valence_band_eV": 0.09}, "ground_state": {"method": "r²SCAN+rVV10", "program": "dft", "energy_above_hull_meV_per_atom": 27, "magnetic_order": "none"}, "run_times": {"this_property": ["r²SCAN+rVV10 single point with band energies, 4 runs (5 atoms, 48 k-points): from 9 s (bands at 42 k-points) to 14 s (bands at 134 k-points) on 4 vCPUs (Intel Xeon), summing to 45 s.", "r²SCAN+rVV10 single point with band energies, 2 runs (5 atoms, 48 k-points, bands at 320 k-points): 12 to 18 s each on 16 vCPUs (Intel Xeon).", "BoltzTraP2, band interpolation and Boltzmann transport (5 atoms, 4 bands, 349 irreducible k-points): 11 s on 4 vCPUs (Intel Xeon).", "Together these used 12 vCPU-minutes."]}}